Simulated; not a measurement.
{"formula": "HfTe", "space_group": "I4_1md", "property": "orbital make-up of the electronic states", "method": {"name": "r²SCAN, with Löwdin's projections of the states", "program": "our DFT code", "known_error": "In our tests on 61 crystals, our DFT code and VASP agreed within 0.05 eV on a centre and 1 point on a share nine times in ten, but another choice of orbitals often changes a share by 10 to 60% of itself, and typically moves a centre by 0.1 eV, or by 0.3 for an early metal's d and 0.7 for a metal's p."}, "notes": ["Our DFT code projects the states on free atoms' orbitals, made orthogonal by Löwdin's method, and our own script averages over energy, so counts and shares are approximate.", "A shell's centre is the mean energy of the middle 80% of its filled states, over all its element's atoms, and its marks are the means around their 10% and 90% points. Its count includes its share of the bonds, so a formally empty shell has one too.", "Energies are from the Fermi level, and states are counted down to −17 eV. A shell may have gaps between its marks, so its centre is a mean and needn't be a level. Weight in a distant band can pull a mark far out, and the centre too.", "Densities of states are of both spins, and are converged to about 5%, except beside narrow peaks and in dips. Those at the Fermi level are averaged over about 0.1 eV, so beside a steep edge they take in its tail.", "The rest of the states lies in shells that aren't named, such as most elements' outer s, or in no orbital, as between the atoms. Most metals' empty p shells aren't projected on, so their neighbours' counts and shares take in part of that weight.", "These states are calculated without spin–orbit coupling, which would split Hf 5d and Te 5p."], "caution": "The crystal's structure or ground state is in some doubt; see the notes after the results.", "values": {"filled_shells": {"Hf 5d": {"electrons_per_atom": 3.4, "centre_eV": -3.07, "lower_mark_eV": null, "upper_mark_eV": -0.9}, "Te 5s": {"electrons_per_atom": 1.6, "centre_eV": -13.3, "lower_mark_eV": -14.1, "upper_mark_eV": -11.4}, "Te 5p": {"electrons_per_atom": 4.2, "centre_eV": -5.05, "lower_mark_eV": -7.0, "upper_mark_eV": -3.3}}, "states_at_the_fermi_level_per_eV_per_atom": 0.05, "mean_states_per_eV_per_atom_in_ranges_from_the_fermi_level": {"−1.5 to 0 eV": 0.51, "−0.3 to 0 eV": 0.038, "0 to 0.3 eV": 0.31, "0 to 1.5 eV": 0.7}, "shares_at_the_fermi_level_percent": {"Hf 5d": 91, "Te 5p": 4, "Te 5s": 1, "the rest": 5}, "states_at_the_fermi_level_per_eV_per_atom_of_its_element": {"Hf 5d": 0.09, "Te 5s": 0.001, "Te 5p": 0.004}}, "structure": {"cell": {"a": 3.791, "c": 13.076}, "sites": [["Hf", "4a", 0, 0, 0], ["Te", "4a", 0, 0, 0.4168]], "relaxed_in": "r²SCAN", "starting_structure": "a calculated one from the Alexandria database"}, "ground_state": {"method": "r²SCAN", "program": "our DFT code", "energy_above_hull_meV_per_atom": 66, "magnetic_order": "none"}, "notes_on_the_results": {"notes": ["Part of Hf 5d lies far down, among the s bands, which pull its lower mark down to −8.7 eV, so that isn't given as a value.", "Within 1.5 eV of the Fermi level the density of states, per eV and atom and averaged over about 0.1 eV, is highest (1.18) at the upper end of that range. Within 1.5 eV of the Fermi level it is lowest (0.030) at −0.05 eV.", "The remaining notes are on the crystal's structure and ground state.", "Another structure of this formula, one from Alexandria in space group P4/nmm, lies 38 meV per atom below the crystal.", "The ground state's bands, in r²SCAN, touch or overlap only slightly, and that functional can close a real gap."]}, "run_times": {"this_property": ["Our DFT code, r²SCAN single point with density of states (4 atoms, 10×10×10 k-mesh, 18×18×18 k-mesh for the density of states): 46 s on 4 vCPUs (AMD EPYC)."]}}